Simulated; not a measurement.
{"formula": "NaCa2Al4(CO3)4(OH)8Cl", "space_group": "P4/nmm", "property": "band gap under pressure", "method": {"name": "r²SCAN+rVV10, from cells of slightly less and more volume with the shape and atoms relaxed, at 0 K", "program": "dft", "known_error": "In our tests of r²SCAN on nine mostly stiff crystals without moments, the gap's dE/d ln V was on average 1.0 eV from the measured one and its dE/dP 7 meV per GPa, though a soft crystal's error per GPa can be many times that."}, "notes": ["The remaining notes are on the crystal's structure and ground state.", "The gap in r²SCAN+rVV10 is typically 20 to 30% too narrow, by our tests."], "caution": "Some of these results are doubtful; see the notes after them.", "structure": {"origin_choice": 2, "cell": {"a": 11.172, "c": 6.493}, "sites": [["Na", "2c", 0.25, 0.25, 0.0753], ["Ca", "4d", 0, 0, 0], ["Al", "8h", 0.0952, 0.9048, 0.5], ["H", "8i", 0.25, 0.5564, 0.2619], ["H", "8j", 0.121, 0.121, 0.4171], ["C", "8i", 0.25, 0.5115, 0.8449], ["O", "8i", 0.25, 0.0371, 0.0221], ["O", "8i", 0.25, 0.5937, 0.397], ["O", "8j", 0.0607, 0.0607, 0.3877], ["O", "16k", 0.0367, 0.6497, 0.2411], ["Cl", "2c", 0.25, 0.25, 0.5286]], "relaxed_in": "r²SCAN+rVV10", "starting_structure": "a measured one from the Crystallography Open Database"}, "values": {"gap_slope_with_pressure_meV_per_GPa": null, "gap_slope_with_log_volume_eV": null, "least_direct_gap_slope_with_log_volume_eV": -4.55, "hydrostatic_bulk_modulus_GPa": 78.2}, "ground_state": {"method": "r²SCAN+rVV10", "program": "dft", "energy_above_hull_meV_per_atom": 0, "band_gap_eV": 5.87, "magnetic_order": "none"}, "notes_on_the_results": {"notes": ["With 2% less and more volume (steps of 0.02 in ln V), and the shape and atoms relaxed, the pressure changes by +1.64 and −1.49 GPa, which is a bulk modulus of 78.2 GPa. Each 1% of volume changes a by 0.30% and c by 0.41%.", "The r²SCAN+rVV10 gap changes by +64 meV when squeezed and by −77 meV when stretched. Those make no single slope, as the top of the valence bands moves to another k-point when stretched. The squeezed side alone gives a dE/d ln V of −3.19 eV and the stretched side −3.83, and neither counts as a result.", "The least direct gap changes by +90 meV when squeezed and by −92 meV when stretched, so its dE/d ln V is −4.55 eV and its dE/dP is 58.2 meV per GPa."]}, "run_times": {"this_property": ["r²SCAN+rVV10 relaxation in a fixed cell, 5 runs (80 atoms, 54 k-points): from 35 s (4 steps) to 66 s (7 steps) on 16 vCPUs (AMD EPYC), summing to 3.9 min.", "r²SCAN+rVV10 single point with band energies, 3 runs (80 atoms, 12 k-points, bands at 15 k-points): 18 to 21 s each on 16 vCPUs (AMD EPYC), summing to 59 s.", "Together these used 78 vCPU-minutes."]}}